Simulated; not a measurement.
{"film": "CoAl", "face": "CoAl(110)", "precursor": "CoCp2", "co_reactants": ["Al(CH3)2Cl", "H2"], "abbreviations": {"CpH": "cyclopentadiene, C5H6", "Cp": "cyclopentadienyl, C5H5"}, "about": "A calculated cycle of thermal atomic layer deposition (ALD), in growth on one face of the film itself, so it says nothing of nucleation on another material. Its values are calculated, and use a measurement only where they say so. The precursor and the process may never have been tried, and volatility wasn't calculated. * marks an adsorbed species, (g) a gas and (s) a solid. Formulas show which atoms are joined, and no multiple bonds.", "caveat": "In rev-vdW-DF2's tests of this slab with Cl, CO and an adatom, a finer k-mesh than the energies' moved an energy of adsorption by up to 0.02 eV (0.8%), a wider cell (where the site was the same) by 0.006 eV (0.3%), and more held layers by 0.04 eV (1.9%), where the percentages are of those energies' mean size. The clean slab has no moment in rev-vdW-DF2, but r²SCAN+rVV10 has a magnetic state that is 41 meV an atom lower, which isn't used.", "series": ["Thermal ALD on CoAl(110) with Al(CH3)2Cl and then H2, in which the metal's precursor changes", "Thermal ALD on CoAl(110) from CoCp2, in which the co-reactant changes", "Thermal ALD from CoCp2 and Al(CH3)2Cl and then H2, in which the film or its face changes"], "conditions": "CoCp2 at 10 Pa for 2 s, then Al(CH3)2Cl at 100 Pa for 10 s, then H2 at 100 Pa for 10 s, each followed by 5 s in vacuum. Single Al(CH3)2Cl units are in equilibrium with larger molecules, which are taken to land as such units with no barrier.", "method": {"slab": "The slab was cut from the crystal at rev-vdW-DF2's lattice (a = 2.839 Å), and is 6.2 Å thick, with its lowest 50% of atoms held and Al and Co outermost. It's the face that NiAl and RhAl have lowest in rev-vdW-DF2, and its surface energy is 5% above that of CoAl's own lowest, (210), at the middle of the film's range of chemical potentials.", "dft": "Plane-wave PAW DFT in our DFT code. Each adsorbed fragment and each step was calculated alone on a slab about 11 to 14 Å wide. Learned potentials proposed poses and paths, and rev-vdW-DF2 gave the structures and the adsorbates' harmonic vibrations. r²SCAN+rVV10, optB88-vdW and RPBE are single points on those. optB88-vdW is close kin to rev-vdW-DF2, so their agreement shows little. RPBE has no dispersion, and can leave a molecule unbound on those structures, which acts as a false barrier to its landing, so its kinetics means little for bulky precursors. r²SCAN+rVV10 would make this slab a magnet, so for states with a moment it ran without spin, and rev-vdW-DF2's change with spin was added. ", "network": "The steps were listed by rule: the loss of each ligand, the scissions of small fragments, chosen transfers of H and of ligands, and the ways to volatile products. A step outside that list may be faster. A metal complex or silane that any of our cycles doses is taken only in the pose in which it lands, even where a step makes it on the face. Some have a form that is lower by 0.2 to about 2 eV, so such a step can be far too slow. A larger ligand breaks down only by the one or two routes that a rough search with the learned potential PET-MAD found easiest, and takes H in one order. That choice matters: for one Ru precursor, adding other cycles' carbon fragments cut the growth 7 to 600 times, and the precursor's own deposition thousands of times. The co-reactant by itself runs on all this cycle's steps, which depend on the precursor's ligands, so its own deposit, and whether growth counts as self-limited, can differ greatly between cycles on one face.", "rates": "Harmonic transition-state theory, on the adsorbates' own modes less a saddle's lowest, with those under 50 cm⁻¹ raised to that, and ideal gases with their full entropy. There's no tunnelling, and equivalent paths count once. Diffusion and a molecule's landing in its adsorbed state are assumed to have no barrier. An atom joins or leaves a solid, with no barrier, as a bare adatom. On a flat face a lone one usually lies well above the solid, so the last ligand may leave more easily at a real step or island. A metal atom can also do so with one of the face's O, as at a kink, and in a further run with one halogen. Either can give etching, which may or may not be real. Where DFT's layers of a compound film's own elements, or of Al or Zn, gather into islands, atoms also pass straight between those and the solids, which can speed etching as well as growth, though a step's values are a lone adatom's. Other atoms first have to leave theirs.", "simulation": "Our own mean-field rate equations, with 15 sites a nm² and nothing fitted to measurements, ran from the clean face for up to 100 cycles. Residues can go on building up for thousands, so even a growth that isn't marked as still changing may later fall, or stop. By-products never return, one with a metal, Si or B but no C or H leaves no faster than its vapour pressure in that functional allows (where it isn't also a reactant, and the calculated solids and 100 Pa of O2 can make it up; RPBE's is often many powers of ten above the others', and can give false etching), and the face keeps its structure. In a cycle, residues stay on top and block the face, and a solid that their chemical potentials favour is only noted. The precursor was also run by itself, on the steps that all its cycles on this face share, and once more with its metal's carbides, nitrides, oxides and phosphides free to grow and one atomic layer of the film within reach. Any carbon of its own can also become graphite, with no barrier, in a third such run, and in no other. In those three its own O, and its N except on a nitride, are crowded as its other fragments are. No other solid has a surface of its own, so the model can miss the growth of an oxide that ends a real window. The cycles ended sooner only where they repeated exactly, or were very slow to integrate. Any others are marked as still changing if their deposit varied by over 5% plus 0.005 atoms a nm² in the last 30, unless they swing. A swing's mean can depend on the time steps. The metal and each calculated compound of the film's two elements can grow, with no barrier to nucleation or to mixing, though a bare metal atom reaches a compound only through its pure solid, and one atomic layer of the earlier film can react in each cycle, or in the whole of a reactant's run by itself. Many windows rest on that depth. Bare foreign adatoms that are under 1e-20 a site name no solid, unless the face also holds islands of them, or bare carbon chains.", "crowding": "A fragment's binding weakens as in DFT's layers of it, or of one with the same two or more atoms other than H, and steeply beyond the densest, which a small cell can make too sharp for a large ligand. Any other, and NH3, is raised by the layer's spreading pressure times its van der Waals footprint, and if it's volatile by at most its binding. Any attraction in DFT's layers is left out, unless single atoms gather into islands. A gas with a calculated vapour pressure counts as volatile above 1e-4 Pa, a sharp switch that can itself start or stop the growth. Only this cycle's own layers lend their curves, so another cycle on this face may crowd the same fragment differently. A molecule that may lie on top of the layer takes almost no room, so one that evaporates slowly can pile up past a layer. A metal complex's saddle is raised as its reactants are, and any other by the mean of its two sides. There are no hydrogen bonds between unlike species, so NH3 and H2O are hindered too much. In 5678 of our rev-vdW-DF2 calculations of a fragment or a saddle in a layer of another, made after this rule was chosen, the mean rise was 0.52 eV, and 0.80 eV by this rule, whose mean error was 0.50 eV (77% of the rises' mean size). 40% of those layers were of O, CO, Cl or F, and 75% on pure metals. A full layer can jam, since a step's products need their whole size in it, which can give a false lack of growth. Growth can be very sensitive to those sizes: making one residue 7% smaller cut one cycle's a hundredfold, and giving fragments that differ only in H their own sizes, in place of one, moved some onsets by over 200 K, in several functionals alike. The model also assumes that H crowds only H, that bare metal atoms crowd only each other, that a co-reactant's own O, N, halogen, Si, B, Al or Zn species crowd only each other (but for O beside a halide or oxide precursor), and that all the rest crowd each other. In DFT's layers those groups do crowd each other. The assumption stands in for a real layer's defects and for reactions on top of it, so the groups' amounts can add up to more than a real face holds. One further run has a single group. Where a layer was calculated in two cells, and its lone fragment binds more strongly in the wider one than in the narrower, that gain is left out, as is any smaller repulsion."}, "checks_against_measurements": ["This model missed our pass mark against published processes (70% of each outcome right, and temperatures within 50 K, better than guessing their median and 75% in order). So did an earlier version, whose cases guided its changes. It ran at its own doses, on flat faces, and is fitted to no case, but wasn't built blind to any. Growth counted, self-limited or not, at any temperature that the paper tried, unless one foreign solid stayed favoured. The figures are rev-vdW-DF2's. Its new cases are too few for a pass. Of 6 processes that grew the metal, it grew it in 3, but all of those are just old cases with one more dose. In 6 that grew an oxide or a nitride, it grew no metal, but nothing else either. For 7 precursors, its temperatures of decomposition were a mean 219 K from the published ones (42% of the absolute temperature; +162 K with its sign), or 120 K (23%; +40 K) if their carbon can become graphite, against 85 K for guessing their median. Many of the published ones are only upper bounds, and one is disputed. On the old cases, which are no test of the changes, it grew the metal in 19 of the 24 that did (RPBE in 4, and rev-vdW-DF2 in 2 if every adsorbate crowds every other), and wrongly in 3 of the 11 that didn't. It was off by 78 K (16%; +58 K) in 18 lowest reported temperatures of growth, against 47 K for guessing, and by 267 K (50%; +255 K) in 8 of decomposition, or 126 K (24%; +37 K) with graphite, against 86 K. Temperatures outside 50 to 650 °C count as those ends, and without graphite 9 of the 15 precursors didn't decompose below 650 °C. Most of the processes that grew the metal burn the ligands of Ru, Rh or Ir, and none confirms the model's growth from a chloride, or of a silicide or an aluminide.", "Against the tabulated enthalpies of 26 whole reactions of 12 precursors (halides, carbonyls and RuO₄), for each molecule of precursor, the mean absolute error was 1.57 eV (47% of the mean size) in rev-vdW-DF2, 1.59 (47%) in r²SCAN+rVV10, 1.94 (57%) in optB88-vdW and 1.76 (52%) in RPBE. Every one was too far uphill in every method, so the methods' spread doesn't show this error. VASP repeated three of them in all but RPBE, and was a further 0.05 to 0.36 eV uphill (2% to 13% of the error). In rev-vdW-DF2, 93 differences between them of over 0.3 eV (5.1 on average) were 15% off, and 95% had the right sign. So rev-vdW-DF2 missed our pass mark (0.5 eV and 15%). For 3 that burn two precursors' ligands, the mean absolute error was 5.53 eV (8.9% of the mean size) in rev-vdW-DF2, 4.46 (7.1%) in r²SCAN+rVV10, 5.67 (9.1%) in optB88-vdW and 4.88 (7.8%) in RPBE. So rev-vdW-DF2 missed our pass mark (the same).", "Against 15 barriers of small molecules on Ru, Rh, Ir and NiAl, derived from measurements (three are those of functionals that match molecular beams, one of them RPBE), the mean absolute error was 0.41 eV (46% of the mean size) in rev-vdW-DF2, 0.50 (55%) in r²SCAN+rVV10, 0.35 (39%) in optB88-vdW and 0.16 (18%) in RPBE. On average rev-vdW-DF2 put the 7 from the gas 0.56 eV (77%) too low, the 5 splittings on the surface 0.29 eV (31%) too low and the 3 recombinations 0.28 eV (22%) too high. In rev-vdW-DF2, 29 differences between them of over 0.2 eV (0.87 on average) were 58% off, and 86% had the right sign. So rev-vdW-DF2 missed our pass mark (0.2 eV and 25%, with differences under 50% off and 85% right in sign). RPBE met it. Trends between faces are barely tested. No measured case had a halogen, a precursor or a large ligand, or was on Mo or a silicide.", "Against 9 binding energies of H, O and small molecules on Ru, Rh and Ir, derived from measurements, the mean absolute error was 0.33 eV (29% of the mean size) in rev-vdW-DF2, 0.49 (43%) in r²SCAN+rVV10, 0.33 (29%) in optB88-vdW and 0.29 (25%) in RPBE. In rev-vdW-DF2, all of them were too strong. RPBE's error is mostly that of NH₃ and two alkanes, which it binds too weakly or not at all. In rev-vdW-DF2, 7 differences between them of over 0.2 eV (0.61 on average) were 25% off, and 100% had the right sign. So rev-vdW-DF2 missed our pass mark (0.2 eV and 25%, with differences under 50% off and 85% right in sign). Trends between faces are barely tested. No measured case had a halogen, a precursor or a large ligand, or was on Mo or a compound."], "this_network": {"fragments": 77, "steps": {"with a saddle": 96, "with no saddle on their lowest proposed path": 7, "with an estimated top": 2, "dropped, since a fragment of theirs falls apart by itself": 1}, "layers": 13}, "how_steps_are_given": "Each functional's list is the reaction energy and the barrier (electronic, in eV), and log10 of the rate constant per second at 200, 300 and 400 °C. All are for the bare face, and count from reactants that lie apart, so crowding changes them. A rate is the constant times each reactant's coverage, and a landing's is for one site at its dose's pressure. The bonds and the prefactor are rev-vdW-DF2's, and the prefactor goes with the electronic barrier at 300 °C. The lists of fastest steps rank only scissions, chosen transfers and desorption, and not additions or most other reverse steps, which may be faster.", "cycle": {"simulation": "rev-vdW-DF2's at 375 °C", "outcome": "self-limited growth, with solid C favoured", "its mean cycle's balance for each Co atom, to two figures, without traces but with side reactions, which an endless supply of gas can make huge": "CoCp2(g) + 2.4 Al(CH3)2Cl(g) + 6 H2(g) → 0.013 Co2Al5(s) + 0.97 CoAl(s) + 0.57 Al(CH3)Cl2(g) + 0.26 AlCl3(g) + 0.43 AlCl(g) + 1.6 CH3CHCH2(g) + 2.7 C2H4(g) + 0.073 C2H2(g) + 1.1 CH3(g) + 2.6 CH4(g)", "route": "One closed route along that cycle's net flows, for one unit of CoAl. Others run beside it, so its net reaction needn't be the balance.", "net": {"reaction": "CoCp2(g) + 2 Al(CH3)2Cl(g) + 6 H2(g) → CoAl(s) + Al(CH3)Cl2(g) + 2 CH3CHCH2(g) + 2 C2H4(g) + CH3(g) + 2 CH4(g)", "electronic energy, and free energy at 200, 300 and 400 °C with each gas at 1 bar, in eV": {"rev-vdW-DF2": [-2.57, -1.47, -1.43, -1.36], "r²SCAN+rVV10": [-2.95, -1.85, -1.81, -1.74], "optB88-vdW": [-2.56, -1.46, -1.42, -1.35], "RPBE": [-3.3, -2.2, -2.15, -2.08]}, "agreement": "The functionals agree on the sign at 300 °C, where they differ by up to 0.73 eV, or 43% of its mean size.", "by_other_methods": {"about": "Enthalpy at 298 K, partly from measurement. The gases and the solid's free atoms are in each method, in Gaussians, with rev-vdW-DF2's vibrations. The atoms condense by their elements' measured enthalpies of sublimation (CRC Handbook, 2000), and a compound forms from its elements in rev-vdW-DF2. It has no spin–orbit coupling, whose lowering of a heavy atom would put deposition further downhill. No rate or simulation uses it. Against the tabulated enthalpies of 12 reductions of gaseous halides and oxides by H₂, the mean absolute error was 0.46 eV (20% of the mean size) in ωB97M-V, 0.55 (23%) in ωB97M(2) and 0.35 (15%) in CCSD(T). So ωB97M-V missed our pass mark (0.5 eV and 15%). On the 26 reactions by which the slabs' methods were checked, the mean absolute error was 0.72 eV (21% of the mean size) in ωB97M-V, 0.85 (25%) in ωB97M(2) and 0.32 (9.4%) in CCSD(T). On the 3 that burn ligands, the mean absolute error was 1.68 eV (2.7% of the mean size) in ωB97M-V, 1.68 (2.7%) in ωB97M(2) and 0.32 (2.1%) in CCSD(T) (on the 1 that gave a value). No scored case had Rh or Ir. The double hybrid ωB97M(2) can break down on Ni and Co complexes: it gives 4.0 eV for Ni(CO)4 → Ni + 4 CO, over twice CCSD(T)'s 1.9. No scored case had Co.", "enthalpy_at_25_°C_eV": {"ωB97M-V": -2.55, "ωB97M(2)": -0.82}}}, "doses": [{"dose": "CoCp2", "sum": "CoCp2(g) + Al* → CoAl(s) + 2 CCHCHCC* + 3 H2(g)", "steps": [{"step": "CoCp2(g) → CoCp2*", "rev-vdW-DF2": [-1.34, 0.0, 3.8, 3.7, 3.7], "r²SCAN+rVV10": [-1.46, 0.0, 3.8, 3.7, 3.7], "optB88-vdW": [-1.2, 0.0, 3.8, 3.7, 3.7], "RPBE": [0.12, 0.12, -3.1, -2.8, -2.6]}, {"step": "CoCp2* → Co(cyclo[CCHCHCHCH])(Cp)* + H*", "rev-vdW-DF2": [-1.8, 0.08, 12.8, 13.0, 13.0], "r²SCAN+rVV10": [-1.74, 0.14, 12.2, 12.4, 12.6], "optB88-vdW": [-1.78, 0.09, 12.7, 12.9, 13.0], "RPBE": [-1.45, 0.1, 12.6, 12.8, 12.9], "bonds_at_the_saddle": "C–H 1.48 Å", "log10_prefactor": 13.7}, {"step": "Co(cyclo[CCHCHCHCH])(Cp)* → Co(Cp)* + cyclo[CCHCHCHCH]*", "rev-vdW-DF2": [0.49, 0.9, 4.0, 5.6, 6.8], "r²SCAN+rVV10": [0.59, 0.95, 3.4, 5.2, 6.4], "optB88-vdW": [0.41, 0.83, 4.7, 6.3, 7.3], "RPBE": [0.37, 0.97, 3.2, 5.0, 6.2], "bonds_at_the_saddle": "Co–C 2.82 Å", "log10_prefactor": 13.5}, {"step": "Co(Cp)* → Co(cyclo[CCHCHCHCH])* + H*", "rev-vdW-DF2": [0.32, 1.04, 2.7, 4.3, 5.5], "r²SCAN+rVV10": [0.18, 1.01, 3.0, 4.6, 5.7], "optB88-vdW": [0.46, 1.2, 0.9, 2.9, 4.3], "RPBE": [0.63, 1.37, -0.8, 1.5, 3.0], "bonds_at_the_saddle": "C–H 1.55 Å", "log10_prefactor": 13.5}, {"step": "Co(cyclo[CCHCHCHCH])* → Co* + cyclo[CCHCHCHCH]*", "rev-vdW-DF2": [0.59, 0.78, 5.4, 6.8, 7.7], "r²SCAN+rVV10": [1.8, 3.8, 5.2], "optB88-vdW": [0.52, 0.71, 6.2, 7.4, 8.3], "RPBE": [0.69, 0.83, 4.8, 6.3, 7.4], "bonds_at_the_saddle": "Co–C 2.81 Å", "log10_prefactor": 13.6}, {"step": "cyclo[CCHCHCHCH]* → cyclo[CCCHCHCH]* + H*", "times": "2", "rev-vdW-DF2": [-0.44, 0.43, 9.9, 10.5, 10.9], "r²SCAN+rVV10": [-0.65, 0.28, 11.4, 11.8, 12.0], "optB88-vdW": [-0.42, 0.46, 9.5, 10.2, 10.7], "RPBE": [-0.54, 0.31, 11.1, 11.5, 11.8], "bonds_at_the_saddle": "C–H 1.50 Å", "log10_prefactor": 14.3}, {"step": "cyclo[CCCHCHCH]* → CCHCHCHC*", "times": "2", "rev-vdW-DF2": [-1.17, 0.49, 8.0, 8.8, 9.5], "r²SCAN+rVV10": [-1.2, 0.56, 7.2, 8.2, 8.9], "optB88-vdW": [0.48, 8.1, 8.9, 9.5], "RPBE": [-1.21, 0.55, 7.4, 8.3, 9.0], "bonds_at_the_saddle": "C–C 2.10 Å", "log10_prefactor": 13.2}, {"step": "CCHCHCHC* → CCHCHCC* + H*", "times": "2", "rev-vdW-DF2": [0.36, 1.83, -4.7, -1.6, 0.6], "r²SCAN+rVV10": [0.25, 1.78, -4.2, -1.1, 1.0], "optB88-vdW": [0.44, 1.93, -5.7, -2.4, -0.1], "RPBE": [0.56, 2.08, -7.3, -3.7, -1.2], "bonds_at_the_saddle": "C–H 1.55 Å", "log10_prefactor": 14.5}, {"step": "2 H* → H2*, with no saddle by assumption", "times": "3", "note": "Many starts of H2* fell apart as they relaxed on the learned potential PET-MAD, so the simulation lets it split and rejoin with no saddle, beside any path that has one. DFT didn't test that.", "reaction_energy_eV": {"rev-vdW-DF2": 1.43, "r²SCAN+rVV10": 1.67, "optB88-vdW": 1.3, "RPBE": 1.2}}, {"step": "H2* → H2(g)", "times": "3", "rev-vdW-DF2": [0.04, 0.04, 11.6, 11.5, 11.4], "r²SCAN+rVV10": [0.04, 0.04, 11.7, 11.6, 11.5], "optB88-vdW": [0.05, 0.05, 11.5, 11.4, 11.3], "RPBE": [0.0, 0.0, 12.1, 11.9, 11.8], "log10_prefactor": 11.9}, {"step": "Co* → Co(s)", "note": "r²SCAN+rVV10's energy is left out, since the adatom's borrowed change with spin wouldn't cancel against the solid's own. That functional's simulation still uses it.", "reaction_energy_eV": {"rev-vdW-DF2": -0.96, "optB88-vdW": -0.91, "RPBE": -0.7}}, {"step": "Co(s) + Al* → CoAl(s)", "reaction_energy_eV": {"rev-vdW-DF2": -0.65, "r²SCAN+rVV10": -0.53, "optB88-vdW": -0.62, "RPBE": -0.77}}]}, {"dose": "Al(CH3)2Cl", "sum": "2 Al(CH3)2Cl(g) + Al* → Al(CH3)Cl2(g) + 2 Al(CH3)* + CH3(g)", "steps": [{"step": "Al(CH3)2Cl(g) → Al(CH3)2Cl*", "times": "2", "rev-vdW-DF2": [-1.55, 0.0, 4.7, 4.9, 4.8], "r²SCAN+rVV10": [-1.72, 0.0, 4.0, 4.8, 4.8], "optB88-vdW": [-1.54, 0.0, 4.5, 4.9, 4.8], "RPBE": [-0.54, 0.0, 4.9, 4.9, 4.4]}, {"step": "Al(CH3)2Cl* → Al(CH3)2* + Cl*, with no saddle by assumption", "times": "2", "note": "Many starts of Al(CH3)2Cl* fell apart as they relaxed on the learned potential PET-MAD, so the simulation lets it split and rejoin with no saddle, beside any path that has one. DFT didn't test that.", "reaction_energy_eV": {"rev-vdW-DF2": -0.2, "r²SCAN+rVV10": -0.26, "optB88-vdW": -0.14, "RPBE": -0.19}}, {"step": "Al(CH3)2* → Al(CH3)* + CH3*", "times": "2", "note": "Its lowest proposed path had no saddle. Any further barrier is the height of a pose on that path over the lowest one.", "rev-vdW-DF2": [-0.71, 0.0, 13.0, 12.8, 12.6], "r²SCAN+rVV10": [-0.95, 0.0, 13.0, 13.1, 13.1], "optB88-vdW": [-0.56, 0.0, 12.2, 12.0, 11.9], "RPBE": [-0.51, 0.0, 11.5, 11.5, 11.5], "log10_prefactor": 12.8}, {"step": "CH3* → CH3(g)", "rev-vdW-DF2": [2.3, 2.3, -7.2, -3.0, -0.2], "r²SCAN+rVV10": [2.32, 2.32, -7.3, -3.2, -0.3], "optB88-vdW": [2.18, 2.18, -5.8, -1.9, 0.8], "RPBE": [1.69, 1.69, -0.7, 2.3, 4.4], "log10_prefactor": 17.2}, {"step": "Al* + Cl* → AlCl*", "rev-vdW-DF2": [-0.5, 0.47, 8.1, 9.0, 9.6], "r²SCAN+rVV10": [-0.5, 0.58, 6.9, 8.0, 8.8], "optB88-vdW": [-0.57, 0.42, 8.6, 9.4, 9.9], "RPBE": [-0.92, 0.36, 9.2, 9.9, 10.4], "bonds_at_the_saddle": "Al–Cl 2.60 Å", "log10_prefactor": 13.1}, {"step": "AlCl* + CH3* → Al(CH3)Cl*", "rev-vdW-DF2": [0.28, 0.58, 6.0, 7.2, 8.0], "r²SCAN+rVV10": [0.37, 0.66, 5.2, 6.5, 7.4], "optB88-vdW": [0.17, 0.52, 6.6, 7.7, 8.4], "RPBE": [0.16, 0.52, 6.7, 7.7, 8.4], "bonds_at_the_saddle": "Al–C 2.29 Å", "log10_prefactor": 12.3}, {"step": "Al(CH3)Cl* + Cl* → Al(CH3)Cl2*", "rev-vdW-DF2": [0.42, 0.42, 7.6, 8.4, 9.0], "r²SCAN+rVV10": [0.65, 0.65, 5.5, 6.7, 7.5], "optB88-vdW": [0.31, 0.34, 8.6, 9.2, 9.6], "RPBE": [0.3, 0.33, 8.6, 9.2, 9.7], "bonds_at_the_saddle": "Al–Cl 2.34 Å", "log10_prefactor": 12.2}, {"step": "Al(CH3)Cl2* → Al(CH3)Cl2(g)", "rev-vdW-DF2": [1.76, 1.76, -1.1, 2.0, 4.1], "r²SCAN+rVV10": [1.9, 1.9, -2.5, 0.8, 3.1], "optB88-vdW": [1.77, 1.77, -1.2, 1.9, 4.1], "RPBE": [0.77, 0.77, 9.4, 10.7, 11.5], "log10_prefactor": 17.5}]}, {"dose": "H2", "sum": "2 Al(CH3)* + 2 CCHCHCC* + 9 H2(g) → 2 Al* + 2 CH3CHCH2(g) + 2 C2H4(g) + 2 CH4(g)", "steps": [{"step": "CCHCHCC* → CHCC* + CHC*", "times": "2", "rev-vdW-DF2": [1.02, 1.66, -4.3, -1.4, 0.7], "r²SCAN+rVV10": [0.87, 1.53, -3.0, -0.3, 1.7], "optB88-vdW": [1.03, 1.71, -5.0, -1.9, 0.3], "RPBE": [1.35, 1.89, -6.9, -3.5, -1.1], "bonds_at_the_saddle": "C–C 2.17 Å", "log10_prefactor": 13.2}, {"step": "H2(g) → H2*", "times": "9", "rev-vdW-DF2": [-0.04, 0.0, 5.8, 5.7, 5.7], "r²SCAN+rVV10": [-0.04, 0.0, 5.8, 5.7, 5.7], "optB88-vdW": [-0.05, 0.0, 5.8, 5.7, 5.7], "RPBE": [0.0, 0.0, 5.8, 5.7, 5.7]}, {"step": "Al(CH3)* → Al* + CH3*", "times": "2", "rev-vdW-DF2": [0.53, 1.29, -1.5, 0.8, 2.4], "r²SCAN+rVV10": [0.5, 1.38, -2.5, 0.0, 1.7], "optB88-vdW": [0.64, 1.37, -2.4, 0.1, 1.8], "RPBE": [0.96, 1.66, -5.5, -2.5, -0.4], "bonds_at_the_saddle": "Al–C 2.38 Å", "log10_prefactor": 12.1}, {"step": "H2* → 2 H*, with no saddle by assumption", "times": "9", "note": "Many starts of H2* fell apart as they relaxed on the learned potential PET-MAD, so the simulation lets it split and rejoin with no saddle, beside any path that has one. DFT didn't test that.", "reaction_energy_eV": {"rev-vdW-DF2": -1.43, "r²SCAN+rVV10": -1.67, "optB88-vdW": -1.3, "RPBE": -1.2}}, {"step": "CHCC* + H* → CH2CC*", "times": "2", "rev-vdW-DF2": [-0.03, 0.8, 4.1, 5.7, 6.7], "r²SCAN+rVV10": [0.09, 0.86, 3.5, 5.1, 6.3], "optB88-vdW": [-0.1, 0.85, 3.6, 5.2, 6.3], "RPBE": [-0.39, 0.74, 4.8, 6.2, 7.2], "bonds_at_the_saddle": "C–H 1.62 Å", "log10_prefactor": 12.7}, {"step": "CH2CC* + H* → CH3CC*", "times": "2", "rev-vdW-DF2": [-0.12, 0.87, 3.2, 4.8, 5.9], "r²SCAN+rVV10": [-0.1, 0.9, 2.9, 4.5, 5.7], "optB88-vdW": [-0.16, 0.89, 3.1, 4.7, 5.8], "RPBE": [-0.19, 0.97, 2.2, 4.0, 5.2], "bonds_at_the_saddle": "C–H 1.59 Å", "log10_prefactor": 12.5}, {"step": "CH3CC* + H* → CH3CCH*", "times": "2", "rev-vdW-DF2": [-0.12, 0.87, 3.9, 5.5, 6.7], "r²SCAN+rVV10": [-0.15, 0.93, 3.2, 5.0, 6.2], "optB88-vdW": [-0.15, 0.88, 3.7, 5.4, 6.5], "RPBE": [-0.07, 0.88, 3.8, 5.5, 6.6], "bonds_at_the_saddle": "C–H 1.55 Å", "log10_prefactor": 13.2}, {"step": "CH3CCH* + H* → CH3CHCH*", "times": "2", "rev-vdW-DF2": [0.77, 1.32, -1.3, 1.2, 2.9], "r²SCAN+rVV10": [0.97, 1.51, -3.3, -0.5, 1.5], "optB88-vdW": [0.71, 1.29, -1.0, 1.5, 3.2], "RPBE": [0.61, 1.29, -1.0, 1.4, 3.1], "bonds_at_the_saddle": "C–H 1.51 Å", "log10_prefactor": 12.8}, {"step": "CH3CHCH* + H* → CH3CHCH2*", "times": "2", "rev-vdW-DF2": [0.23, 0.5, 7.5, 8.5, 9.1], "r²SCAN+rVV10": [0.25, 0.52, 7.3, 8.3, 9.0], "optB88-vdW": [0.21, 0.52, 7.3, 8.3, 9.0], "RPBE": [0.21, 0.52, 7.3, 8.3, 9.1], "bonds_at_the_saddle": "C–H 1.68 Å", "log10_prefactor": 12.9}, {"step": "CH3CHCH2* → CH3CHCH2(g)", "times": "2", "rev-vdW-DF2": [1.39, 1.39, 3.3, 5.8, 7.6], "r²SCAN+rVV10": [1.67, 1.67, 0.3, 3.4, 5.5], "optB88-vdW": [1.25, 1.25, 4.8, 7.0, 8.6], "RPBE": [0.44, 0.44, 13.0, 13.1, 13.1], "log10_prefactor": 18.0}, {"step": "CHC* + H* → CH2C*", "times": "2", "rev-vdW-DF2": [0.02, 0.92, 3.8, 5.5, 6.7], "r²SCAN+rVV10": [0.06, 0.96, 3.3, 5.1, 6.4], "optB88-vdW": [0.0, 0.95, 3.4, 5.2, 6.5], "RPBE": [-0.16, 0.81, 4.9, 6.4, 7.5], "bonds_at_the_saddle": "C–H 1.48 Å", "log10_prefactor": 13.6}, {"step": "CH2C* + H* → CH2CH*", "times": "2", "rev-vdW-DF2": [0.51, 0.88, 3.4, 5.1, 6.2], "r²SCAN+rVV10": [0.62, 1.01, 2.1, 4.0, 5.3], "optB88-vdW": [0.47, 0.86, 3.6, 5.2, 6.4], "RPBE": [0.46, 0.91, 3.1, 4.8, 6.0], "bonds_at_the_saddle": "C–H 1.58 Å", "log10_prefactor": 12.8}, {"step": "CH2CH* + H* → C2H4*", "times": "2", "rev-vdW-DF2": [0.2, 0.5, 7.4, 8.4, 9.1], "r²SCAN+rVV10": [0.52, 7.3, 8.3, 9.0], "optB88-vdW": [0.18, 0.52, 7.3, 8.3, 9.0], "RPBE": [0.16, 0.51, 7.4, 8.3, 9.0], "bonds_at_the_saddle": "C–H 1.70 Å", "log10_prefactor": 12.8}, {"step": "C2H4* → C2H4(g)", "times": "2", "rev-vdW-DF2": [1.4, 1.4, 2.4, 5.0, 6.7], "r²SCAN+rVV10": [1.69, 1.69, -0.7, 2.4, 4.5], "optB88-vdW": [1.25, 1.25, 4.0, 6.3, 7.8], "RPBE": [0.61, 0.61, 10.8, 11.9, 12.6], "log10_prefactor": 17.2}, {"step": "CH3* + H* → CH4*", "times": "2", "rev-vdW-DF2": [0.46, 1.06, 2.0, 4.1, 5.6], "r²SCAN+rVV10": [0.7, 1.21, 0.3, 2.7, 4.4], "optB88-vdW": [0.29, 1.0, 2.6, 4.6, 6.0], "RPBE": [-0.03, 0.9, 3.7, 5.5, 6.7], "bonds_at_the_saddle": "C–H 1.51 Å", "log10_prefactor": 13.4}, {"step": "CH4* → CH4(g)", "times": "2", "rev-vdW-DF2": [0.12, 0.12, 11.6, 11.6, 11.6], "r²SCAN+rVV10": [0.13, 0.13, 11.5, 11.5, 11.5], "optB88-vdW": [0.15, 0.15, 11.2, 11.3, 11.3], "RPBE": [-0.05, 0.0, 13.0, 13.1, 12.8], "log10_prefactor": 12.6}]}]}, "competing_reactions": {"fastest_steps_of_each_reactant_and_ligand": {"CoCp2*": [{"step": "CoCp2* → Co(cyclo[CCHCHCHCH])(Cp)* + H*", "values": "as above"}, {"step": "CoCp2* → CoCp2(g)", "rev-vdW-DF2": [1.34, 1.34, 4.3, 6.8, 8.5], "r²SCAN+rVV10": [1.46, 1.46, 3.1, 5.8, 7.6], "optB88-vdW": [1.2, 1.2, 5.8, 8.0, 9.6], "RPBE": [-0.12, 0.0, 13.0, 13.1, 13.1], "log10_prefactor": 18.6}, {"step": "CoCp2* → Co(Cp)* + (Cp)*", "note": "Its top is the highest of several saddles.", "rev-vdW-DF2": [-1.5, 0.89, 2.9, 4.6, 5.7], "r²SCAN+rVV10": [-1.45, 0.97, 2.1, 3.9, 5.2], "optB88-vdW": [-1.52, 0.9, 2.9, 4.5, 5.7], "RPBE": [-1.29, 0.89, 3.0, 4.6, 5.8], "bonds_at_the_saddle": "Co–C 2.02 Å", "log10_prefactor": 12.4}], "Al(CH3)2Cl*": [{"step": "Al(CH3)2Cl* → Al(CH3)2* + Cl*", "note": "Its lowest proposed path had no saddle. Any further barrier is the height of a pose on that path over the lowest one.", "rev-vdW-DF2": [-0.2, 0.0, 13.0, 13.1, 13.1], "r²SCAN+rVV10": [-0.26, 0.0, 13.0, 13.1, 13.1], "optB88-vdW": [-0.14, 0.0, 13.0, 13.1, 13.1], "RPBE": [-0.19, 0.0, 13.0, 13.1, 13.1], "log10_prefactor": 13.1}, {"step": "Al(CH3)2Cl* → Al(CH3)Cl* + CH3*", "rev-vdW-DF2": [-0.6, 9.9, 10.2, 10.5], "r²SCAN+rVV10": [-0.85, 0.09, 11.2, 11.3, 11.4], "optB88-vdW": [-0.47, 0.26, 9.4, 9.8, 10.1], "RPBE": [-0.5, 0.33, 8.6, 9.2, 9.6], "bonds_at_the_saddle": "Al–C 2.27 Å", "log10_prefactor": 12.1}, {"step": "Al(CH3)2Cl* → Al(CH3)2Cl(g)", "rev-vdW-DF2": [1.55, 1.55, 1.4, 4.2, 6.0], "r²SCAN+rVV10": [1.72, 1.72, -0.3, 2.7, 4.8], "optB88-vdW": [1.54, 1.54, 1.6, 4.3, 6.1], "RPBE": [0.54, 0.54, 12.2, 13.1, 13.1], "log10_prefactor": 17.8}], "H2*": [{"step": "H2* → H2(g)", "values": "as above"}, {"step": "H2* → 2 H*", "rev-vdW-DF2": [-1.43, 0.07, 10.5, 10.5, 10.6], "r²SCAN+rVV10": [-1.67, 0.01, 11.1, 11.1, 11.1], "optB88-vdW": [-1.3, 0.08, 10.3, 10.4, 10.5], "RPBE": [-1.2, 0.15, 9.6, 9.8, 10.0], "bonds_at_the_saddle": "H–H 0.76 Å", "log10_prefactor": 11.1}], "(Cp)*": [{"step": "(Cp)* → cyclo[CCHCHCHCH]* + H*", "rev-vdW-DF2": [0.2, 0.78, 6.6, 7.9, 8.8], "r²SCAN+rVV10": [0.3, 0.87, 5.7, 7.1, 8.1], "optB88-vdW": [0.15, 0.74, 7.0, 8.2, 9.1], "RPBE": [0.2, 0.66, 7.9, 8.9, 9.7], "bonds_at_the_saddle": "C–H 1.69 Å", "log10_prefactor": 14.7}], "CH3*": [{"step": "CH3* → CH2* + H*", "rev-vdW-DF2": [-0.11, 0.39, 9.9, 10.5, 10.9], "r²SCAN+rVV10": [-0.19, 0.43, 9.5, 10.2, 10.6], "optB88-vdW": [-0.01, 0.43, 9.4, 10.1, 10.6], "RPBE": [-0.02, 0.44, 9.4, 10.1, 10.5], "bonds_at_the_saddle": "C–H 1.72 Å", "log10_prefactor": 13.9}, {"step": "CH3* → CH3(g)", "values": "as above"}]}, "the_precursor_alone": {"about": "One dose and purge of the precursor on the clean face at 400 °C, in rev-vdW-DF2's simulation.", "gases_given_off_less_taken_up_per_nm2": {"H2(g)": 6.6, "CoCp2(g)": -2.2}, "left_on_each_nm2": {"CCHCHCC*": 4.3, "Co*": 0.29, "CCC*": 0.073}, "one_of_its_routes": "CoCp2(g) → Co(s) + 2 CCHCHCC* + 3 H2(g)", "steps": [{"step": "CoCp2(g) → CoCp2*", "values": "as above"}, {"step": "CoCp2* → Co(cyclo[CCHCHCHCH])(Cp)* + H*", "values": "as above"}, {"step": "Co(cyclo[CCHCHCHCH])(Cp)* → Co(Cp)* + cyclo[CCHCHCHCH]*", "values": "as above"}, {"step": "Co(Cp)* → Co(cyclo[CCHCHCHCH])* + H*", "values": "as above"}, {"step": "Co(cyclo[CCHCHCHCH])* → Co* + cyclo[CCHCHCHCH]*", "values": "as above"}, {"step": "cyclo[CCHCHCHCH]* → cyclo[CCCHCHCH]* + H*", "times": "2", "values": "as above"}, {"step": "cyclo[CCCHCHCH]* → CCHCHCHC*", "times": "2", "values": "as above"}, {"step": "CCHCHCHC* → CCHCHCC* + H*", "times": "2", "values": "as above"}, {"step": "2 H* → H2*, with no saddle by assumption", "times": "3", "values": "as above"}, {"step": "H2* → H2(g)", "times": "3", "values": "as above"}, {"step": "Co* → Co(s)", "values": "as above"}]}, "by_thermodynamics": {"about": "Each reactant's most favourable overall reaction by itself or with the film, whatever its rate, among the calculated solids and this network's gases, by rev-vdW-DF2's free energy at 300 °C.", "CoCp2": {"reaction": "CoCp2(g) → Co(s) + 15/2 C(s) + 5/2 CH4(g)", "electronic energy, and free energy at 200, 300 and 400 °C with each gas at 1 bar, in eV": {"rev-vdW-DF2": [-4.98, -5.65, -5.78, -5.89], "r²SCAN+rVV10": [-5.1, -5.76, -5.89, -6.0], "optB88-vdW": [-5.12, -5.78, -5.91, -6.03], "RPBE": [-3.95, -4.61, -4.74, -4.86]}, "agreement": "The functionals agree on the sign at 300 °C, where they differ by up to 1.17 eV, or 21% of its mean size."}, "Al(CH3)2Cl": {"reaction": "Al(CH3)2Cl(g) → 1/6 Al4C3(s) + 1/3 AlCl3(s) + 3/2 CH4(g)", "electronic energy, and free energy at 200, 300 and 400 °C with each gas at 1 bar, in eV": {"rev-vdW-DF2": [-1.28, -1.09, -1.06], "r²SCAN+rVV10": [-1.42, -1.27, -1.24, -1.2], "optB88-vdW": [-1.3, -1.15, -1.08], "RPBE": [-0.7, -0.54, -0.51, -0.48]}}, "H2": "none"}, "decomposition_in_the_gas": {"method": "Single points in Gaussian bases in our DFT code, on PBE0-D3(BJ) structures, for the single steps that a search with the learned potential OrbMol-v2 found likeliest. Saddles have transition-state theory's rates, and bonds that break without one a ceiling, from rejoining at every collision. The rates are for 10 Pa of the vapour in 100 Pa of N2, and are forward ones alone, so less is lost where the products rejoin. Surfaces, chains and routes of several steps aren't counted, and can be far faster. Against 5 measured rates of silanes' and aluminium alkyls' eliminations at high pressure, the rates were off by a mean factor of 18.1 in ωB97M-V, 19.8 in PBE0-D3(BJ) and 86.0 in r²SCAN-D4. As free-energy barriers, in ωB97M-V, 8 differences between them of over 0.2 eV (0.68 on average) were 29% off, and 100% had the right sign. So ωB97M-V missed our pass mark (tenfold, with differences under 50% off and 85% right in sign). No transition metal's rate was checked, nor the slowing at low pressure. These rates aren't in the simulation.", "CoCp2": {"fastest_at_400_°C": "CoCp2 → CoCp + Cp", "doubts": ["Some of these results are doubtful; see the notes after them."], "log10 of a ceiling on the calculated channels' forward rate per second at 200, 300 and 400 °C": {"ωB97M-V": [-18.3, -11.6, -6.9], "PBE0-D3(BJ)": [-18.1, -11.4, -6.7], "r²SCAN-D4": [-22.8, -15.3, -10.0], "ωB97M(2)": [-30.3, -21.5, -15.3], "CCSD(T)": [-26.1, -18.1, -12.4]}, "notes_on_the_results": {"doubts": ["ωB97M-V's energy of CoCp2 → CoCp + Cp is 71 kJ/mol below CCSD(T)'s 435 (both electronic), so the main value is unsure.", "The energy of CoCp2 → CoCp + Cp by ωB97M(2) lies 68 kJ/mol outside the other functionals' 361 to 404 (all electronic). Either side may be wrong."]}}, "Al(CH3)2Cl": {"fastest_at_400_°C": "Al(CH3)2Cl → Al(CH3)Cl + CH3", "doubts": ["Some of these results are doubtful; see the notes after them."], "log10 of a ceiling on the calculated channels' forward rate per second at 200, 300 and 400 °C": {"ωB97M-V": [-21.8, -14.8, -9.9], "PBE0-D3(BJ)": [-19.4, -12.7, -8.2], "r²SCAN-D4": [-18.0, -11.5, -7.2], "ωB97M(2)": [-21.3, -14.4, -9.6], "CCSD(T)": [-20.6, -13.8, -9.1]}, "notes_on_the_results": {"doubts": ["The splitting of Al2(CH3)4Cl2 isn't counted as decomposition. In ωB97M-V, 0.942% of the formula units in 10 Pa are single Al(CH3)2Cl at 100 °C, and 100% at 400 °C. The total lacks their reactions with each other, and the oligomers' own channels."]}}, "H2": {"fastest_at_400_°C": "H2 → 2 H", "log10 of a ceiling on the calculated channels' forward rate per second at 200, 300 and 400 °C": {"ωB97M-V": [-39.8, -31.6, -25.8], "PBE0-D3(BJ)": [-38.0, -30.1, -24.5], "r²SCAN-D4": [-39.4, -31.3, -25.6], "ωB97M(2)": [-39.8, -31.6, -25.8], "CCSD(T)": [-40.2, -31.9, -26.1]}}}}, "simulated_growth": {"about": "Simulated every 25 °C. Growth is the metal's atoms a nm² in the last cycle, and counts from 0.15. It's unlimited, as in chemical vapour deposition, if it's over 30 or if a dose of the precursor by itself still deposits over a quarter as much after 200 to 1,900 s of it, on the shared steps, which lack any traps or routes that this cycle's add. That deposit may then still be changing, by tenfold or more. What one reactant deposits otherwise is named at about that share, and etching is a net loss of the metal. Such rates assume an endless supply of gas. Self-limited growth needn't be saturated, since the cycle may clear the residues that stop a reactant by itself. A window is where growth is self-limited, the metal's share of the deposit is within 9 at.% of the film's, the precursor doesn't go on depositing with its residues, and no foreign solid is named. One is named only if it's favoured at the end of every dose (in unlimited growth, of the precursor's), among the elements and the incomplete set of compounds, nearly all binary, that were calculated. The face also has to hold over one atom a nm² of each of its foreign elements, even if only in whole ligands, so a solid may be favoured within a window too. Of several, the one that gains most for each of its atoms is named, though another may be more stable. Where the cycles swing, and no solid passes that test in all of them, one that passes it in over half of them is named. All four functionals put every checked deposition from a halide, a carbonyl or RuO4 too far uphill, by about half of its enthalpy's mean size, so a lack of growth, or etching, may be false even where they agree.", "doubt": "The precursor's carbon has no sink in the model's main runs, so any that stays shuts the face, and limits the growth by assumption. A lack of deposition by the precursor alone, or a window's upper end, is therefore no sign that it's stable. In the other limit, if its carbon can also become graphite with no barrier, which may be too easy, the precursor alone first goes on depositing at 325 °C in rev-vdW-DF2. Only bare C atoms and chains become graphite, so any other fragments can jam the face, and delay that by over 100 K. At 300 °C in r²SCAN+rVV10, where no growth is given, Co starts to deposit within 200 more cycles, though perhaps not as the pure film. A functional was run so long at one temperature at most, so growth may start late at others too. At 375 °C in rev-vdW-DF2; 325 to 350 °C in r²SCAN+rVV10; 400 °C in optB88-vdW the cycles don't settle, but swing, and their mean is given. Such swings need the model's uniform layer, and may not be real.", "rev-vdW-DF2": {"outcomes": {"50 to 125 °C": "no growth of CoAl", "150 °C": "no growth of CoAl, with solid C favoured", "175 to 200 °C": "no growth of CoAl", "225 °C": "no growth of CoAl, with solid C favoured", "250 °C": "no growth of CoAl", "275 to 325 °C": "no growth of CoAl, with solid C favoured", "350 to 450 °C": "self-limited growth, with solid C favoured", "475 to 650 °C": "self-limited growth"}, "°C": [100, 150, 200, 250, 300, 350, 400], "Co in a cycle": [0.015, 0, 0, 0, 0, 0.56, 0.87], "Al in a cycle": [0.015, 0, 0, 0, 0.0086, 0.57, 1.0], "Co from the precursor alone, with no sink for its carbon": [0.016, 0, 0, 0, 0, 0, 0], "Co from the precursor alone, if its residues can form solids, and its carbon graphite, with no barrier": [0.016, 0, 0, 0, 0.027, 1.4, 2.4], "still_changing_in_the_last_cycle": "50 and 100 °C", "where_the_layer_swings_from_cycle_to_cycle_so_that_the_last_ones'_mean_is_given": "375 °C", "C left in broken ligands by its first dose": [10, 20, 22, 22, 22, 22, 22], "at_325_°C_where_the_cycles_give_no_growth": {"left_on_each_nm2": {"Al*": 11, "AlCl*": 7.5, "CCHCHCHC*": 2.3, "CCHCHCC*": 1.5}, "most_limiting_step": "CCHCHCC* → CHCC* + CHC*, in the dose and purge of H2. Its barrier on the bare face is 1.66 eV. Made ten times faster both ways, it raises the growth a few cycles later from 0.13 to 0.47, the most of 36 tried that pile up no residue. Over the last 20 of 200 more cycles the mean growth is 0.47 with that haste, and 0.13 without."}}, "r²SCAN+rVV10": {"outcomes": {"50 to 300 °C": "no growth of CoAl", "325 °C": "self-limited growth, with solid Al4C3 favoured", "350 to 375 °C": "self-limited growth", "400 °C": "self-limited growth, with solid C favoured", "425 °C": "self-limited growth", "450 °C": "self-limited growth, off the film's composition", "475 °C": "self-limited growth, off the film's composition; a dose converts or removes nearly all of the main solid within reach, so the amounts may depend on that assumed depth", "500 to 525 °C": "self-limited growth, off the film's composition", "550 to 575 °C": "self-limited growth, off the film's composition; a dose converts or removes nearly all of the main solid within reach, so the amounts may depend on that assumed depth", "600 to 625 °C": "self-limited growth, off the film's composition", "650 °C": "self-limited growth"}, "°C": [100, 150, 200, 250, 300, 350, 400], "Co in a cycle": [0, 0, 0, 0, 0, 0.88, 1.8], "Al in a cycle": [0, 0, 0, 0, 0.0089, 0.89, 2.2], "Co from the precursor alone, with no sink for its carbon": [0, 0, 0, 0, 0, 0], "Co from the precursor alone, if its residues can form solids, and its carbon graphite, with no barrier": [0, 0, 0.61, 2.8, 26], "still_changing_in_the_last_cycle": "100, 150 and 300 °C", "where_the_layer_swings_from_cycle_to_cycle_so_that_the_last_ones'_mean_is_given": "325 to 350 °C", "C left in broken ligands by its first dose": [9.6, 20, 22, 22, 22, 22], "at_300_°C_where_the_cycles_give_no_growth": {"left_on_each_nm2": {"AlCl*": 8.0, "CCHCHCHC*": 3.2, "H*": 2.1}, "Co in a cycle, as the mean of the last 20 of 200 more": 0.23}}, "optB88-vdW": {"outcomes": {"50 to 75 °C": "no growth of CoAl, with solid C favoured", "100 to 125 °C": "no growth of CoAl", "150 °C": "no growth of CoAl, with solid C favoured", "175 °C": "no growth of CoAl", "200 to 350 °C": "no growth of CoAl, with solid C favoured", "375 to 475 °C": "self-limited growth, with solid C favoured", "500 to 650 °C": "self-limited growth"}, "°C": [100, 150, 200, 250, 300, 350, 400], "Co in a cycle": [0, 0, 0, 0, 0, 0.084, 0.48], "Al in a cycle": [0, 0, 0, 0, 0.012, 0.089, 0.53], "Co from the precursor alone, with no sink for its carbon": [0.011, 0, 0, 0, 0, 0, 0], "Co from the precursor alone, if its residues can form solids, and its carbon graphite, with no barrier": [0.011, 0, 0, 0, 0, 0.26, 2.2], "still_changing_in_the_last_cycle": "50, 100 and 300 °C", "where_the_layer_swings_from_cycle_to_cycle_so_that_the_last_ones'_mean_is_given": "400 to 425 °C", "C left in broken ligands by its first dose": [9.6, 19, 22, 22, 22, 22, 22], "at_350_°C_where_the_cycles_give_no_growth": {"left_on_each_nm2": {"Al*": 11, "AlCl*": 6.3, "CCHCHCHC*": 2.9, "CCHCHCC*": 1.0}, "most_limiting_step": "CCHCHCC* → CHCC* + CHC*, in the dose and purge of H2. Its barrier on the bare face is 1.71 eV. Made ten times faster both ways, it raises the growth a few cycles later from 0.084 to 0.33, the most of 36 tried that pile up no residue. Over the last 20 of 200 more cycles the mean growth is 0.33 with that haste, and 0.084 without."}}, "RPBE": {"outcomes": {"50 to 500 °C": "no growth of CoAl, with solid C favoured", "525 to 650 °C": "no growth of CoAl"}, "°C": [100, 150, 200, 250, 300, 350, 400], "Co in a cycle": [0, 0, 0, 0, 0.0056, 0.0082, 0.012], "Al in a cycle": [0, 0, 0, 0, 0.011, 0.011, 0.014], "Co from the precursor alone, with no sink for its carbon": [0, 0, 0, 0, 0, 0, 0], "Co from the precursor alone, if its residues can form solids, and its carbon graphite, with no barrier": [0, 0, 0, 0, 0, 0, 0.017], "C left in broken ligands by its first dose": [0.013, 0.024, 0.058, 0.11, 0.15, 0.2, 0.27], "at_400_°C_where_the_cycles_give_no_growth": {"left_on_each_nm2": {"AlCl*": 1.9, "CCHCHCHC*": 1.3, "C*": 0.44}, "most_limiting_step": "CoCp2* → Co(cyclo[CCHCHCHCH])(Cp)* + H*, in the dose and purge of CoCp2. Its barrier on the bare face is 0.10 eV. Made ten times faster both ways, it raises the growth a few cycles later from 0.012 to 0.027, the most of 40 tried that pile up no residue. Over the last 20 of 200 more cycles the mean growth is 0.027 with that haste, and 0.012 without."}}, "rev-vdW-DF2, if every adsorbate crowds every other": {"50 to 200 °C": "no growth of CoAl", "225 to 350 °C": "no growth of CoAl, with solid C favoured", "375 to 450 °C": "self-limited growth, off the film's composition, with solid C favoured", "475 to 650 °C": "self-limited growth, off the film's composition"}, "rev-vdW-DF2, if a metal atom can join or leave the film with one halogen, as at a kink": {"50 to 125 °C": "no growth of CoAl", "150 °C": "no growth of CoAl, with solid C favoured", "175 to 200 °C": "no growth of CoAl", "225 °C": "no growth of CoAl, with solid C favoured", "250 °C": "no growth of CoAl", "275 to 325 °C": "no growth of CoAl, with solid C favoured", "350 to 450 °C": "self-limited growth, with solid C favoured", "475 to 650 °C": "self-limited growth"}}, "one_simulated_cycle": {"about": "The mean of the last 26 of the 100 cycles, which swing, of rev-vdW-DF2's simulation at 375 °C, on each nm². Only the largest amounts are given.", "doses": [{"dose": "CoCp2", "gases_given_off_less_taken_up": {"H2(g)": 2.4, "CoCp2(g)": -0.81}, "left_after_its_purge": {"Al*": 12, "AlCl*": 5.3, "CCHCHCC*": 2.1, "CCC*": 1.3, "CCHCC*": 1.3}, "change_in_solids": {"CoAl(s)": 0.89, "Co2Al5(s)": -0.034}}, {"dose": "Al(CH3)2Cl", "gases_given_off_less_taken_up": {"Al(CH3)2Cl(g)": -1.9, "CH3(g)": 0.86, "Al(CH3)Cl2(g)": 0.46, "AlCl(g)": 0.35, "H2(g)": 0.34, "AlCl3(g)": 0.21, "C2H2(g)": 0.06}, "left_after_its_purge": {"Al*": 11, "AlCl*": 5.3, "Al(CH3)*": 2.2, "CCHCHCC*": 2.1, "CCC*": 1.4, "CCHCC*": 1.3}, "change_in_solids": {"CoAl(s)": 0.084, "Co2Al5(s)": -0.036}}, {"dose": "H2", "gases_given_off_less_taken_up": {"H2(g)": -7.6, "C2H4(g)": 2.2, "CH4(g)": 2.1, "CH3CHCH2(g)": 1.3, "CH3CCH(g)": 0.024}, "left_after_its_purge": {"Al*": 13, "AlCl*": 5.3, "CCHCC*": 1.2, "C*": 1.2, "CCC*": 1.0, "CCHCHCC*": 0.42}, "change_in_solids": {"CoAl(s)": -0.18, "Co2Al5(s)": 0.08}}]}, "simulated_window_up_to_400_°C": {"rev-vdW-DF2": "none", "r²SCAN+rVV10": "350 to 375 °C", "optB88-vdW": "none", "RPBE": "none", "agreement": "The functionals disagree on whether there is one.", "rev-vdW-DF2, if every adsorbate crowds every other": "none", "rev-vdW-DF2, if a metal atom can join or leave the film with one halogen, as at a kink": "none", "what the precursor's own deposition leaves of each window if its carbon can also become graphite with no barrier": {"r²SCAN+rVV10": "none"}, "self-limited growth, without the window's other conditions": {"rev-vdW-DF2": "350 to 400 °C", "r²SCAN+rVV10": "325 to 400 °C", "optB88-vdW": "375 to 400 °C", "RPBE": "none"}}}